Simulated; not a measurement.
{"formula": "Zr12In3Bi", "space_group": "Pmmm", "property": "plasma frequency and Fermi velocity", "method": {"name": "r²SCAN", "program": "The DFT code and BoltzTraP2 26.3.1", "known_error": "In our tests on 28 metals, its plasma frequencies missed the measured ones by 13% in the median and were mostly too high, most of all in the magnets Fe and FeSn, at 1.7 and 2.6 times the measured."}, "notes": ["BoltzTraP2 interpolated the bands from 693 irreducible k-points. The sums over the Fermi surface are at 300 K, without spin–orbit coupling. The plasma frequency is Drude's, unscreened. All electrons are taken to have one mean free path λ, which isn't calculated. Correlations that make electrons heavier are left out.", "These are the figures of the magnetic order that is given, and can change much with that order."], "caution": "The crystal's structure or ground state is in some doubt; see the notes after the results.", "structure": {"cell": {"a": 5.653, "b": 5.656, "c": 11.337}, "sites": [["Zr", "2m", 0, 0.2502, 0], ["Zr", "2n", 0, 0.2451, 0.5], ["Zr", "2s", 0.5, 0, 0.1231], ["Zr", "2s", 0.5, 0, 0.3712], ["Zr", "4x", 0.2482, 0.5, 0.2483], ["In", "1f", 0.5, 0.5, 0], ["In", "2q", 0, 0, 0.2506], ["Bi", "1h", 0.5, 0.5, 0.5]], "relaxed_in": "r²SCAN", "starting_structure": "a calculated one from the Alexandria database"}, "values": {"plasma_frequency_eV": 2.7, "rms_fermi_velocity_1e5_m_per_s": 2.61, "resistivity_times_mean_free_path_1e-16_ohm_m2": 19.1, "lowest_plasma_frequency_eV": 2.37, "highest_plasma_frequency_eV": 2.91, "resistivity_times_mean_free_path_along_best_axis_1e-16_ohm_m2": 16.4, "resistivity_times_mean_free_path_along_worst_axis_1e-16_ohm_m2": 24.5, "spin_polarisation_of_current_percent": 11}, "ground_state": {"method": "r²SCAN", "program": "dft", "energy_above_hull_meV_per_atom": 25, "magnetic_order": "ferromagnetic"}, "notes_on_the_results": {"notes": ["The plasma frequency is 2.91 eV along b, 2.80 along a and 2.37 along c, with a root mean square of 2.70.", "The resistivity times λ is 16.4 × 10⁻¹⁶ Ω m² along b, 17.9 along a and 24.5 along c, with a harmonic mean of 19.1.", "The mean plasma frequency is 2.01 eV for the majority spin and 1.80 eV for the minority spin, which add in squares. In these sums the two spins have 0.59 and 0.34 states per eV and atom, with root-mean-square velocities of 2.45 and 2.88 × 10⁵ m/s. With one relaxation time, the current's spin polarisation is 11%, in favour of the majority spin.", "The remaining notes are on the crystal's structure and ground state.", "DFT often gives a metal weak moments that the real one lacks, so this one's may not be real."]}, "run_times": {"this_property": ["r²SCAN single point with band energies, 8 runs (16 atoms, 252 k-points, spin-polarised): from 81 s (bands at 115 k-points) to 2.8 min (bands at 347 k-points) on 16 vCPUs (Intel Xeon), summing to 16 min.", "BoltzTraP2, band interpolation and Boltzmann transport, 4 runs (16 atoms): from 4 s (28 bands, 48 irreducible k-points) to 7 s (29 bands, 693 irreducible k-points) on 4 vCPUs (AMD EPYC), summing to 20 s.", "Together these used 4.3 vCPU-hours."]}}